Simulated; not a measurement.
{"formula": "Ca7Mg6Si14", "space_group": "P6/mmm", "property": "Bader charges", "method": {"name": "r²SCAN, with Bader's analysis of the density", "program": "our DFT code", "known_error": "In our tests on over 100 crystals, our DFT code's and VASP's mean charges of an element differed by 0.01 e in the median, and by about 0.3 e at most, in perchlorates, where our DFT code's match a calculation with all the electrons."}, "notes": ["Sites are numbered by element in the order of the structure's list, and are given only where an element's atoms differ by 0.05 e or more.", "A Bader charge is not an oxidation state: in a salt it's usually smaller, and in an alloy it also counts how the atoms share the space.", "Our own script averages the atoms' charges, and gives any maximum of the density on a bond between two like atoms of a non-metal or metalloid to those atoms.", "Electrons between the atoms, as in an electride, count as an atom's unless the density has a maximum there."], "values": {"mean_charges_e": {"Ca": 1.38, "Mg": 1.52, "Si": -1.34}, "charges_of_unlike_sites_e": {"Si1": -2.97, "Si2": -0.91, "Si3": -1.23}, "mean_basin_volumes_Å3": {"Ca": 14.4, "Mg": 7.6, "Si": 32.9}}, "structure": {"cell": {"a": 12.909, "c": 4.205}, "sites": [["Ca", "1a", 0, 0, 0], ["Ca", "6l", 0.186, 0.372, 0], ["Mg", "6m", 0.4142, 0.8284, 0.5], ["Si", "2c", "1/3", "2/3", 0], ["Si", "6k", 0.1803, 0, 0.5], ["Si", "6k", 0.3557, 0, 0.5]], "relaxed_in": "r²SCAN", "starting_structure": "a calculated one from the Materials Project"}, "ground_state": {"method": "r²SCAN", "program": "our DFT code", "energy_above_hull_meV_per_atom": 51, "magnetic_order": "none"}, "run_times": {"this_property": ["Our DFT code, r²SCAN single point with Bader charges (27 atoms, 192 k-points): 19 s on 16 vCPUs (AMD EPYC)."]}}